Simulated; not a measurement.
{"formula": "SnS2", "space_group": "P-3m1", "property": "the elastic constants, and the bulk, shear and Young's moduli", "method": {"name": "small strains, starting from the crystal as relaxed in OFR2", "program": "VASP 6.6.1", "run_in": "OFR2", "as_run": ["VASP strained the relaxed crystal, in OFR2."], "by_quantity": ["bulk modulus: OFR2, Hill's mean"], "in_general": "The cell is strained slightly along each independent direction, its atoms are relaxed, and the elastic constants are read from the stresses, in the ground state's own method and magnetic order. The moduli are Hill's means for a dense polycrystal at 0 K. They say how a perfect crystal gives at first, and nothing of when it yields or breaks. Our DFT code, VASP or ABINIT gives the forces and stresses, and our own scripts fit the constants to them. Outside our DFT code they also relax the atoms, and they correct VASP's stress for its cutoff."}, "notes": ["VASP strained the relaxed crystal, in OFR2."], "caution": "Some of these results are doubtful; see the notes after them.", "values": {"bulk_modulus_in_GPa": 28, "shear_modulus_in_GPa": 19, "Young's_modulus_in_GPa": 46}, "structure": {"cell": {"a": 3.655, "c": 6.103}, "sites": [["Sn", "1a", 0, 0, 0], ["S", "2d", "1/3", "2/3", 0.241]], "relaxed_in": "OFR2", "starting_structure": "a measured one from the Crystallography Open Database"}, "notes_on_the_results": {"notes": ["Elastic constants in GPa (atoms relaxed under strains of about 1%, x along a and y in the plane of a and b): C₁₁ = 125, C₁₂ = 32.2, C₁₃ = 6.8, C₃₃ = 17.2, C₄₄ = 6.1, C₁₄ = −0.6.", "A polycrystal, by Hill's mean: bulk modulus 27.8 GPa, shear modulus 18.6 GPa, Young's modulus 45.7 GPa, Poisson's ratio 0.23. The crystal is so anisotropic that the mean is only a rough guide, since Reuss's and Voigt's bounds put the bulk modulus between 15.8 and 39.8 GPa and the shear modulus between 10.8 and 26.4 GPa."]}, "run_times": {"this_calculation": ["The learned potential PET-OMat, finite-difference Hessian to precondition DFT's relaxation, 5 runs (3 atoms): 11 to 12 s each on 4 vCPUs (AMD EPYC), summing to 59 s.", "VASP, OFR2 relaxation in a fixed cell for the elastic constants, 4 runs (3 atoms, 288 k-points): from 70 s (2 steps) to 1.7 min (3 steps) on 16 vCPUs, summing to 5.3 min.", "VASP, OFR2 relaxation in a fixed cell for the elastic constants (3 atoms, 288 k-points, 1 step): 58 s on 4 vCPUs (AMD EPYC).", "Together these used 92 vCPU-minutes."]}}